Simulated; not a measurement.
{"formula": "Bi2Sn6Se9", "space_group": "Cmcm", "property": "a calculation that gave no result", "of": {"calculation": "an absorption spectrum with spin–orbit coupling", "settings": {"gap": "HSE06", "wavelength": 589, "thickness": 500}}, "method": {"name": "an absorption spectrum with spin–orbit coupling, for the crystal as relaxed in r²SCAN+rVV10", "program": "dft"}, "notes": ["The remaining notes are on the crystal's structure and ground state.", "The ground state leaves out spin–orbit coupling, which may narrow or close its gap.", "Without spin–orbit coupling, the gap in r²SCAN+rVV10 of a compound of Pb, Bi or Po can be far wider than the real one, as it is in PbTe and Bi₂Te₃.", "With spin–orbit coupling a gap in r²SCAN+rVV10 is usually too narrow, so it needn't be nearer the real one than the gap without."], "structure": {"cell": {"a": 4.186, "b": 13.859, "c": 32.403}, "sites": [["Bi", "8f", 0, 0.4548, 0.117], ["Sn", "4a", 0, 0, 0], ["Sn", "4c", 0, 0.9168, 0.25], ["Sn", "8f", 0, 0.1755, 0.1745], ["Sn", "8f", 0, 0.2679, 0.5586], ["Se", "4c", 0, 0.276, 0.25], ["Se", "8f", 0, 0.0883, 0.0844], ["Se", "8f", 0, 0.1815, 0.641], ["Se", "8f", 0, 0.3628, 0.0291], ["Se", "8f", 0, 0.46, 0.6954]], "relaxed_in": "r²SCAN+rVV10", "starting_structure": "a calculated one from the Open Quantum Materials Database"}, "ground_state": {"method": "r²SCAN+rVV10", "program": "dft", "energy_above_hull_meV_per_atom": 34, "magnetic_order": "none"}, "notes_on_the_results": {"notes": ["With spin–orbit coupling r²SCAN's bands have no gap, against 0.23 eV without it, and a metal's spectrum with the coupling hasn't been set up here."]}, "run_times": {"this_calculation": ["r²SCAN single point (34 atoms, 20 k-points): 86 s on 4 vCPUs (AMD EPYC).", "r²SCAN single point (34 atoms, 48 k-points): 39 s on 16 vCPUs (Intel Xeon).", "r²SCAN single point with band energies, 2 runs (34 atoms, 40 k-points): 87 s (bands at 70 k-points) and 88 s (bands at 44 k-points) on 16 vCPUs (AMD EPYC).", "r²SCAN+SOC single point with band energies (34 atoms, 27 k-points, with a search for the band edges over many further k-points): 99 min on 16 vCPUs (AMD EPYC).", "Together these used 27 vCPU-hours."]}}